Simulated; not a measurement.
{"material": "amorphous Ga₀.₈Mg₀.₂O₁.₀₂N₀.₂₅ on 4H-SiC", "family": "amorphous insulators on GaN and silicon carbide", "design": {"channel": "4H-SiC", "host": "Ga", "guest": "Mg", "share": 0.2, "nitrogen": 0.2}, "what": "one cell of amorphous Ga₀.₈Mg₀.₂O₁.₀₂N₀.₂₅", "formula": "Ga44Mg11N14O56", "method": "Quenched from the melt with the learned potential PET-MAD, which also gave the vibrations, and relaxed with its cell in r²SCAN (our DFT code). The gap with vibrations is from one snapshot, so its difference from the gap at rest is noisy. A gap is at Γ. It passes over one filled level for every 20 anions, and up to as many empty ones that are spread over fewer than ten atoms. The optical permittivity is from r²SCAN in VASP.", "check_against_measurements": {"summary": "Barriers for holes were compared with 18 photoemission values from three groups, mostly of simple oxides on GaN. A change of insulator within one group's values was 0.63 eV off, against 1.03 eV for predicting no change, but among the metal oxides alone it was hardly better than predicting no change. Barriers for electrons failed the same check (1.6 eV off, no better than no change), and oxynitrides, the interface's own dipole and the other properties are unchecked.", "properties": {"barrier for holes": {"bar": "missed, with an error in a change of 0.63 eV, where 0.5 was allowed and predicting no change gives 1.03", "least_change_taken_as_resolved": "0.65 eV"}}, "failed": {"barrier for electrons": "an error in a change of 1.63 eV, against a bar of 0.50 and 1.60 for predicting no change"}}, "known_limit": "Against 12 measured cases on GaN and SiC, ten of this method's conduction edges were within about 0.8 eV, as often high as low. MgO's was about 3 eV too low, and that of an oxide of Al and Ti 1.5 eV too high. So a change in the barrier for electrons between insulators was no better than predicting none.", "caveats": ["By our own rule, a cell is partly crystallised if its cations' strongest Bragg peak is over half a perfect crystal's. Glassy ones have 0.15 to 0.4 of it, and some lie between.", "The hybrid's gaps of these glasses can miss those of real films by about 2 eV either way. Silica's is 9.9 eV against a measured 8.9 (Afanas'ev and Stesmans, 2000), and MgO's barriers on GaN are 2.3 eV for holes and 0.1 for electrons, against a measured 1.2 and 2.8 (Supardan and colleagues, 2019)."], "quench_ps": 14.4, "partly_crystallised": false, "density_g_cm3": 4.725, "optical_permittivity_zz": 3.778, "gap_ev": {"r2scan": 2.295, "hse06": 3.243, "dielectric_dependent_pbe0": 4.095, "dielectric_dependent_pbe0_with_vibrations": 4.015}, "cations": {"Ga": {"anions_around": 4.091, "median_bond_angstrom": 1.882}, "Mg": {"anions_around": 4.455, "median_bond_angstrom": 2.033}}, "largest_force_left_ev_angstrom": 0.032, "structure_from_learned_potential": {"lattice_angstrom": [[11.564, 0.0, 0.0], [0.0, 11.564, 0.0], [0.0, 0.0, 11.564]], "sites_fractional": [["Ga", 0.6335, 0.3412, 0.8531], ["O", 0.7168, 0.4289, 0.6042], ["O", 0.5514, 0.8803, 0.6538], ["O", 0.2014, 0.3272, 0.7499], ["Ga", 0.5783, 0.3454, 0.5679], ["N", 0.4461, 0.8217, 0.4018], ["O", 0.7106, 0.1763, 0.0879], ["Ga", 0.9077, 0.8438, 0.1417], ["Mg", 0.8425, 0.13, 0.9891], ["Mg", 0.8552, 0.2015, 0.7234], ["Ga", 0.8054, 0.6502, 0.9156], ["O", 0.9443, 0.2655, 0.04], ["O", 0.5621, 0.2716, 0.7271], ["Ga", 0.6841, 0.8197, 0.564], ["N", 0.808, 0.6236, 0.7561], ["Ga", 0.2755, 0.6118, 0.0008], ["O", 0.3879, 0.1324, 0.0672], ["N", 0.805, 0.9621, 0.0906], ["O", 0.5936, 0.6202, 0.2703], ["O", 0.7797, 0.2795, 0.8618], ["N", 0.0887, 0.151, 0.4068], ["Ga", 0.9544, 0.5519, 0.7734], ["O", 0.6813, 0.8317, 0.8886], ["Mg", 0.7557, 0.9602, 0.7884], ["O", 0.3391, 0.698, 0.1419], ["Ga", 0.0402, 0.026, 0.8058], ["O", 0.6087, 0.0518, 0.8095], ["O", 0.9727, 0.6283, 0.9158], ["Ga", 0.4633, 0.7798, 0.559], ["O", 0.1011, 0.1091, 0.6769], ["Ga", 0.0211, 0.6255, 0.068], ["Ga", 0.8531, 0.9383, 0.3927], ["O", 0.3257, 0.7682, 0.6333], ["Ga", 0.7348, 0.411, 0.3496], ["Ga", 0.9402, 0.2151, 0.3509], ["O", 0.582, 0.4251, 0.4092], ["Ga", 0.6249, 0.3028, 0.1205], ["Ga", 0.9944, 0.5111, 0.3057], ["O", 0.8057, 0.2893, 0.4302], ["O", 0.7786, 0.4976, 0.981], ["Ga", 0.4011, 0.1668, 0.4647], ["Ga", 0.0761, 0.2761, 0.135], ["Ga", 0.3185, 0.9173, 0.3975], ["O", 0.5437, 0.3317, 0.9865], ["O", 0.8882, 0.0661, 0.8335], ["Ga", 0.0868, 0.369, 0.6492], ["O", 0.2479, 0.56, 0.634], ["Ga", 0.1896, 0.8557, 0.6512], ["O", 0.1941, 0.3198, 0.0261], ["Ga", 0.8726, 0.4221, 0.551], ["O", 0.5751, 0.8307, 0.1618], ["O", 0.1622, 0.5621, 0.099], ["N", 0.2459, 0.7118, 0.8784], ["O", 0.0873, 0.7535, 0.561], ["Mg", 0.26, 0.5703, 0.2512], ["O", 0.7973, 0.7252, 0.0636], ["Ga", 0.3194, 0.6541, 0.7471], ["O", 0.127, 0.1295, 0.8982], ["Ga", 0.1671, 0.2969, 0.3865], ["O", 0.9496, 0.2902, 0.6135], ["O", 0.2338, 0.9372, 0.0221], ["O", 0.2668, 0.9518, 0.7627], ["Ga", 0.72, 0.1413, 0.4604], ["O", 0.8572, 0.502, 0.4054], ["Ga", 0.1262, 0.298, 0.8865], ["N", 0.3438, 0.0725, 0.3391], ["Ga", 0.1761, 0.0652, 0.2898], ["Ga", 0.5451, 0.5945, 0.4175], ["O", 0.515, 0.2638, 0.2325], ["O", 0.0457, 0.7807, 0.1014], ["Mg", 0.3806, 0.2995, 0.7267], ["O", 0.579, 0.6212, 0.0366], ["N", 0.8246, 0.0934, 0.335], ["O", 0.4394, 0.4128, 0.6122], ["O", 0.9209, 0.5584, 0.1725], ["N", 0.1271, 0.1238, 0.1537], ["O", 0.0541, 0.8808, 0.7484], ["N", 0.5958, 0.6649, 0.5583], ["O", 0.9974, 0.3959, 0.8475], ["O", 0.3541, 0.1757, 0.8425], ["O", 0.7534, 0.1159, 0.6189], ["Mg", 0.2044, 0.8257, 0.141], ["Ga", 0.5773, 0.8859, 0.3219], ["N", 0.1156, 0.605, 0.3672], ["Ga", 0.6746, 0.5714, 0.6806], ["Ga", 0.442, 0.3923, 0.3046], ["Ga", 0.5111, 0.5681, 0.9066], ["O", 0.1752, 0.3899, 0.5137], ["O", 0.5819, 0.0364, 0.2524], ["O", 0.3401, 0.1721, 0.6094], ["Ga", 0.2603, 0.1077, 0.7318], ["Ga", 0.1125, 0.5968, 0.5336], ["O", 0.187, 0.8939, 0.2984], ["O", 0.4482, 0.9083, 0.9156], ["O", 0.4803, 0.6826, 0.7946], ["O", 0.3357, 0.3059, 0.3948], ["O", 0.3634, 0.4476, 0.1823], ["Mg", 0.3676, 0.3547, 0.0375], ["O", 0.7929, 0.8561, 0.666], ["Mg", 0.9473, 0.8227, 0.6345], ["Mg", 0.7397, 0.5687, 0.1352], ["Ga", 0.5971, 0.1219, 0.6693], ["Ga", 0.5398, 0.8368, 0.8103], ["O", 0.9272, 0.8332, 0.2992], ["N", 0.5637, 0.1831, 0.5092], ["Ga", 0.7339, 0.0646, 0.1988], ["N", 0.0024, 0.5121, 0.6241], ["Ga", 0.446, 0.1155, 0.2155], ["O", 0.2184, 0.9543, 0.5241], ["Ga", 0.875, 0.3789, 0.9531], ["Ga", 0.0841, 0.0495, 0.5302], ["Ga", 0.2271, 0.0961, 0.0311], ["Ga", 0.4997, 0.6875, 0.1581], ["N", 0.7005, 0.8978, 0.4256], ["O", 0.9675, 0.9429, 0.5065], ["O", 0.7138, 0.4098, 0.1959], ["O", 0.5993, 0.4885, 0.8026], ["O", 0.387, 0.5406, 0.3976], ["Ga", 0.3214, 0.4643, 0.5252], ["N", 0.0391, 0.3448, 0.2842], ["Mg", 0.4718, 0.0796, 0.9161], ["O", 0.369, 0.4981, 0.9337], ["Ga", 0.2949, 0.8648, 0.8966], ["Ga", 0.6886, 0.8495, 0.0477], ["Mg", 0.0699, 0.7877, 0.3832]]}, "structure_after_r2scan": {"lattice_angstrom": [[11.282, -0.053, -0.107], [-0.053, 11.981, -0.066], [-0.107, -0.066, 11.513]], "sites_fractional": [["Ga", 0.6327, 0.347, 0.8536], ["O", 0.7149, 0.4332, 0.6027], ["O", 0.5467, 0.8694, 0.6527], ["O", 0.207, 0.3334, 0.7552], ["Ga", 0.5785, 0.3443, 0.5671], ["N", 0.4403, 0.8227, 0.3982], ["O", 0.7061, 0.1684, 0.0862], ["Ga", 0.9076, 0.8404, 0.1451], ["Mg", 0.8414, 0.141, 0.9844], ["Mg", 0.8617, 0.2051, 0.7245], ["Ga", 0.8029, 0.6463, 0.9201], ["O", 0.9445, 0.2701, 0.0417], ["O", 0.5662, 0.2734, 0.7251], ["Ga", 0.6827, 0.8164, 0.566], ["N", 0.8031, 0.6213, 0.7601], ["Ga", 0.2707, 0.6204, 0.0009], ["O", 0.3905, 0.1091, 0.0633], ["N", 0.8056, 0.9558, 0.0913], ["O", 0.5982, 0.616, 0.2696], ["O", 0.7804, 0.2817, 0.8639], ["N", 0.0897, 0.1526, 0.4079], ["Ga", 0.9531, 0.5541, 0.7771], ["O", 0.6813, 0.8326, 0.8891], ["Mg", 0.7556, 0.958, 0.7933], ["O", 0.3383, 0.7, 0.1432], ["Ga", 0.0425, 0.0295, 0.8068], ["O", 0.6099, 0.0515, 0.8027], ["O", 0.974, 0.6277, 0.921], ["Ga", 0.4584, 0.773, 0.5518], ["O", 0.1032, 0.1095, 0.6793], ["Ga", 0.0193, 0.6225, 0.0759], ["Ga", 0.8512, 0.9424, 0.3957], ["O", 0.3201, 0.7663, 0.6308], ["Ga", 0.7364, 0.4052, 0.3457], ["Ga", 0.9399, 0.2134, 0.3492], ["O", 0.5809, 0.4218, 0.4047], ["Ga", 0.6233, 0.2943, 0.1172], ["Ga", 0.9968, 0.5035, 0.3077], ["O", 0.8055, 0.2878, 0.4258], ["O", 0.7774, 0.4959, 0.9807], ["Ga", 0.401, 0.1689, 0.4598], ["Ga", 0.0811, 0.2753, 0.1369], ["Ga", 0.3183, 0.9231, 0.3984], ["O", 0.5405, 0.3359, 0.9858], ["O", 0.8879, 0.0701, 0.8335], ["Ga", 0.0919, 0.3799, 0.6539], ["O", 0.2463, 0.5639, 0.6366], ["Ga", 0.1904, 0.8602, 0.6477], ["O", 0.1996, 0.3211, 0.0299], ["Ga", 0.8736, 0.4249, 0.5549], ["O", 0.5752, 0.8249, 0.1642], ["O", 0.1636, 0.5588, 0.0997], ["N", 0.2435, 0.7175, 0.8785], ["O", 0.0824, 0.7587, 0.5547], ["Mg", 0.2649, 0.5712, 0.2543], ["O", 0.7971, 0.7228, 0.0668], ["Ga", 0.316, 0.6595, 0.7478], ["O", 0.1276, 0.1338, 0.9013], ["Ga", 0.1673, 0.2953, 0.392], ["O", 0.952, 0.2991, 0.6175], ["O", 0.2195, 0.9353, 0.0181], ["O", 0.2751, 0.9517, 0.76], ["Ga", 0.7211, 0.1477, 0.4577], ["O", 0.8585, 0.4951, 0.4069], ["Ga", 0.1302, 0.297, 0.8882], ["N", 0.3445, 0.0708, 0.3384], ["Ga", 0.1742, 0.067, 0.29], ["Ga", 0.548, 0.5864, 0.4152], ["O", 0.5117, 0.256, 0.2278], ["O", 0.0482, 0.7711, 0.1159], ["Mg", 0.38, 0.2955, 0.7224], ["O", 0.5815, 0.6225, 0.0353], ["N", 0.8233, 0.0922, 0.3351], ["O", 0.4372, 0.4074, 0.6091], ["O", 0.9184, 0.5537, 0.1766], ["N", 0.1264, 0.1264, 0.1538], ["O", 0.0568, 0.8881, 0.7492], ["N", 0.5931, 0.6622, 0.5551], ["O", 0.0026, 0.4001, 0.852], ["O", 0.3625, 0.1708, 0.8339], ["O", 0.7598, 0.1231, 0.6152], ["Mg", 0.2088, 0.8287, 0.142], ["Ga", 0.5753, 0.8841, 0.3219], ["N", 0.1157, 0.6029, 0.3694], ["Ga", 0.668, 0.5712, 0.6795], ["Ga", 0.4444, 0.383, 0.3018], ["Ga", 0.5108, 0.57, 0.9041], ["O", 0.1778, 0.3908, 0.5159], ["O", 0.5816, 0.0289, 0.2513], ["O", 0.334, 0.1746, 0.6015], ["Ga", 0.2686, 0.1009, 0.7242], ["Ga", 0.1082, 0.6048, 0.5358], ["O", 0.1838, 0.8988, 0.297], ["O", 0.45, 0.9043, 0.9159], ["O", 0.4815, 0.6802, 0.7925], ["O", 0.3354, 0.3004, 0.3862], ["O", 0.375, 0.4556, 0.1852], ["Mg", 0.3671, 0.3772, 0.0359], ["O", 0.7924, 0.8525, 0.6731], ["Mg", 0.9482, 0.8335, 0.6309], ["Mg", 0.7354, 0.5631, 0.1369], ["Ga", 0.6031, 0.1297, 0.6691], ["Ga", 0.5373, 0.8307, 0.8086], ["O", 0.9257, 0.8385, 0.3039], ["N", 0.5646, 0.1879, 0.5075], ["Ga", 0.7346, 0.058, 0.195], ["N", 0.0038, 0.5162, 0.628], ["Ga", 0.4465, 0.1091, 0.2133], ["O", 0.2191, 0.959, 0.5256], ["Ga", 0.8783, 0.3824, 0.9553], ["Ga", 0.0846, 0.0543, 0.5304], ["Ga", 0.2246, 0.0899, 0.0323], ["Ga", 0.5024, 0.6849, 0.1593], ["N", 0.6998, 0.8921, 0.4287], ["O", 0.961, 0.956, 0.516], ["O", 0.7115, 0.4038, 0.1916], ["O", 0.5926, 0.4866, 0.8], ["O", 0.3844, 0.5436, 0.4017], ["Ga", 0.3206, 0.4728, 0.5282], ["N", 0.0397, 0.3418, 0.286], ["Mg", 0.4736, 0.0711, 0.9116], ["O", 0.364, 0.5097, 0.9341], ["Ga", 0.2908, 0.8668, 0.8963], ["Ga", 0.6872, 0.8449, 0.0485], ["Mg", 0.0717, 0.779, 0.3718]]}, "run_times": ["r²SCAN and HSE06 on the channel's crystal in our DFT code (8 atoms): 8 s on 16 vCPUs (Intel Xeon).", "melt, quench and vibrations of the glass with PET-MAD, 6 runs (125 atoms): 1,481 to 2,695 s each on 4 vCPUs (AMD EPYC, Intel Xeon).", "r²SCAN relaxation of the glass in our DFT code, 6 runs (125 atoms): 164 to 1,038 s each on 16 vCPUs (AMD EPYC, Intel Xeon).", "levels of the glass in our DFT code, once with HSE06 and twice with dielectric-dependent PBE0, 6 runs (125 atoms): 477 to 850 s each on 16 vCPUs (AMD EPYC, Intel Xeon).", "melt and quench of the insulator on the channel with PET-MAD, 10 runs (304 atoms): 759 to 2,053 s each on 16 vCPUs (AMD EPYC, Intel Xeon).", "r²SCAN relaxation of the stack in our DFT code, 10 runs (400 atoms): 301 to 910 s each on 16 vCPUs (AMD EPYC, Intel Xeon)."]}